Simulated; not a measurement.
{"series": "CH3C(C)NH*, on the clean faces of conductors", "what_changes": "the face", "about": "These values are gathered from the members' own records, and the series may have further members that aren't given here. A pair of members is compared in the methods that have both. The methods disagree on it if two put it in opposite orders, each by more than any stated margin, and it's otherwise too close to tell if one is within that margin. Signs are counted likewise. A percentage is null where the mean size is within the margin. Agreement between methods doesn't show that they're right.", "quantities": [{"quantity": "the energy of 3 CH4(g) + NH3(g) → CH3C(C)NH* + 5.5 H2(g), in eV", "methods_and_checks": ["Plane-wave PAW DFT. rev-vdW-DF2 made the structures and vibrations, from starts that learned potentials proposed, and r²SCAN+rVV10, optB88-vdW and RPBE are single points on those structures. optB88-vdW is close kin to rev-vdW-DF2, so their agreement shows little, and RPBE has no dispersion, so it binds large fragments too weakly. A star marks what is adsorbed. Each fragment is alone in its cell on a clean face, where a film that grows is crowded and rough. Energies are electronic, with no zero-point energy unless they say so. Against 9 binding energies of H, O and small molecules on Ru, Rh and Ir, derived from measurements, the mean absolute error was 0.33 eV (29% of the mean size) in rev-vdW-DF2, 0.49 (43%) in r²SCAN+rVV10, 0.33 (29%) in optB88-vdW and 0.29 (25%) in RPBE. In rev-vdW-DF2, all of them were too strong. RPBE's error is mostly that of NH₃ and two alkanes, which it binds too weakly or not at all. In rev-vdW-DF2, 7 differences between them of over 0.2 eV (0.61 on average) were 25% off, and 100% had the right sign. So rev-vdW-DF2 missed our pass mark (0.2 eV and 25%, with differences under 50% off and 85% right in sign). Trends between faces are barely tested. No measured case had a halogen, a precursor or a large ligand, or was on Mo or a compound."], "members": [{"member": "Pt(111)", "rev-vdW-DF2": 2.92, "r²SCAN+rVV10": 3.14, "optB88-vdW": 2.95, "RPBE": 4.29}, {"member": "Rh(111)", "rev-vdW-DF2": 2.69, "r²SCAN+rVV10": 2.99, "optB88-vdW": 2.7, "RPBE": 4.02}], "agreement": {"margin": 0.05, "all methods but RPBE": {"on_each_member's_sign": {"agree": 2, "disagree": 0}, "on_each_pair's_order": {"agree": 1, "disagree": 0}}, "all methods": {"on_each_member's_sign": {"agree": 2, "disagree": 0}, "on_each_pair's_order": {"agree": 1, "disagree": 0}}, "r²SCAN+rVV10 against rev-vdW-DF2": {"on_each_member's_sign": {"agree": 2, "disagree": 0}, "on_each_pair's_order": {"agree": 1, "disagree": 0}, "mean_difference": 0.26, "mean_absolute_difference_as_percent_of_the_mean_size": 9.3, "mean_absolute_difference_in_changes_between_members_as_percent_of_their_mean_size": 34.8}, "optB88-vdW against rev-vdW-DF2": {"on_each_member's_sign": {"agree": 2, "disagree": 0}, "on_each_pair's_order": {"agree": 1, "disagree": 0}, "mean_difference": 0.02, "mean_absolute_difference_as_percent_of_the_mean_size": 0.7, "mean_absolute_difference_in_changes_between_members_as_percent_of_their_mean_size": 8.7}, "RPBE against rev-vdW-DF2": {"on_each_member's_sign": {"agree": 2, "disagree": 0}, "on_each_pair's_order": {"agree": 1, "disagree": 0}, "mean_difference": 1.35, "mean_absolute_difference_as_percent_of_the_mean_size": 48.1, "mean_absolute_difference_in_changes_between_members_as_percent_of_their_mean_size": 17.4}}}]}